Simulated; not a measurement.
{"formula": "Sr3Zn4Al2", "space_group": "C2/m", "property": "Bader charges", "method": {"name": "r²SCAN, with Bader's analysis of the density", "program": "our DFT code", "known_error": "In our tests on over 100 crystals, our DFT code's and VASP's mean charges of an element differed by 0.01 e in the median, and by about 0.3 e at most, in perchlorates, where our DFT code's match a calculation with all the electrons."}, "notes": ["Sites are numbered by element in the order of the structure's list, and are given only where an element's atoms differ by 0.05 e or more.", "A Bader charge is not an oxidation state: in a salt it's usually smaller, and in an alloy it also counts how the atoms share the space.", "Our own script averages the atoms' charges, and gives any maximum of the density on a bond between two like atoms of a non-metal or metalloid to those atoms.", "Electrons between the atoms, as in an electride, count as an atom's unless the density has a maximum there."], "structure": {"cell": {"a": 11.683, "b": 4.548, "c": 8.912, "beta": 108.25}, "sites": [["Sr", "2a", 0, 0, 0], ["Sr", "4i", 0.374, 0, 0.3105], ["Zn", "4i", 0.1071, 0, 0.4244], ["Zn", "4i", 0.2735, 0, 0.9335], ["Al", "4i", 0.3305, 0, 0.6695]], "relaxed_in": "r²SCAN", "starting_structure": "a calculated one, made by putting other elements into a structure from the Materials Project or the Crystallography Open Database and relaxing it with the learned potential PET-OMat"}, "values": {"mean_charges_e": {"Sr": 1.32, "Zn": -1.01, "Al": 0.03}, "charges_of_unlike_sites_e": {"Sr1": 1.36, "Sr2": 1.3, "Zn1": -1.09, "Zn2": -0.92}, "mean_basin_volumes_Å3": {"Sr": 20.8, "Zn": 28.9, "Al": 23.4}}, "ground_state": {"method": "r²SCAN", "program": "our DFT code", "energy_above_hull_meV_per_atom": 19, "magnetic_order": "none"}, "run_times": {"this_property": ["Our DFT code, r²SCAN single point with Bader charges (9 atoms, 480 k-points): 14 s on 16 vCPUs (AMD EPYC)."]}}